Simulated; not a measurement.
{"formula": "Na2In2B2P4O16(OH)2", "space_group": "P2_1/c", "property": "refractive index and optical absorption", "method": {"name": "r²SCAN by independent particles, moved to HSE06's gap, without excitons, local fields, phonons or spin–orbit coupling", "program": "dft", "known_error": "In our tests on 54 crystals with direct gaps over 1.2 eV, it missed the refractive index measured below the gap by 3% on average, while Abbe numbers were about a quarter too high, and absorption near the edge was often only half the measured."}, "notes": ["The onsets share the error of HSE06's gap. In our tests on 19 crystals other than halides to which it gave over 6 eV, HSE06 missed the measured gap, mostly an edge of absorption, by 0.65 eV on average, and was usually too narrow.", "The remaining notes are on the crystal's structure and ground state.", "The gap in r²SCAN is typically 20 to 30% too narrow, by our tests."], "structure": {"cell": {"a": 5.156, "b": 16.977, "c": 9.001, "beta": 121.87}, "sites": [["Na", "4e", 0.0162, 0.1685, 0.1583], ["In", "4e", 0.4883, 0.6594, 0.8096], ["H", "4e", 0.6297, 0.4914, 0.1559], ["B", "4e", 0.3534, 0.5237, 0.2435], ["P", "4e", 0.2451, 0.6684, 0.0875], ["P", "4e", 0.2604, 0.0901, 0.9239], ["O", "4e", 0.0164, 0.6392, 0.6271], ["O", "4e", 0.0489, 0.1991, 0.5724], ["O", "4e", 0.1581, 0.5873, 0.1318], ["O", "4e", 0.1638, 0.0197, 0.7923], ["O", "4e", 0.3593, 0.7201, 0.2492], ["O", "4e", 0.3616, 0.0558, 0.107], ["O", "4e", 0.4496, 0.0291, 0.6506], ["O", "4e", 0.5012, 0.658, 0.0497], ["O", "4e", 0.52, 0.1346, 0.9287]], "relaxed_in": "r²SCAN", "starting_structure": "a calculated one from the Materials Project"}, "values": {"refractive_index_at_long_wavelengths": 1.6, "electronic_permittivity": 2.57, "refractive_index_at_589_nm": 1.61, "refractive_index_at_589_nm_by_polarisation": {"along b": 1.61, "perpendicular to the ab plane": 1.62, "along a": 1.62}, "birefringence_at_long_wavelengths": 0.016, "birefringence_at_589_nm": 0.016, "abbe_number": 77, "onset_of_direct_absorption_at_1_per_μm_eV": 6.87, "onset_above_band_gap_eV": 0.57, "onset_of_direct_absorption_at_10_per_μm_eV": 7.58, "direct_absorption_at_589_nm_per_μm": 0, "efficiency_of_an_ideal_solar_cell_0.5_μm_thick_by_direct_absorption_percent": 0.0}, "ground_state": {"method": "r²SCAN", "program": "dft", "energy_above_hull_meV_per_atom": 0, "magnetic_order": "none"}, "notes_on_the_results": {"notes": ["Every transition is moved up by 1.20 eV, which makes the least direct gap 6.36 eV, as in HSE06. The band gap in HSE06 is 6.30 eV, and without phonons nothing is absorbed between the two.", "The transition across r²SCAN's least direct gap, at Γ, is weak: its Kane energy 2|p|²/m is 0.04 eV, as a mean over polarisations. That is summed over the 4 transitions within about 0.03 eV of the lowest. The first transition at that point whose mean Kane energy is 1 eV or more lies 1.19 eV higher.", "Direct absorption that is under 1 per μm, but can still matter in a thick piece, begins at the least direct gap of 6.36 eV.", "Some polarisation reaches 1 per μm at 6.70 eV, and at 7.02 eV all of them do, a spread of 0.32 eV. The first polarisation lies at 6° from c and the last nearly perpendicular to the bc plane, 80° apart.", "Up to 13 eV, the mean ε₂, smoothed by 0.1 eV, has a peak of 1.1 at 8.2 eV."]}, "run_times": {"this_property": ["HSE06 single point with band energies (60 atoms, 8 k-points, bands at 6 k-points): 48 s on 32 vCPUs (Intel Xeon).", "r²SCAN single point with independent-particle optics (60 atoms, 24 k-points, 335 bands, k·p interpolation between the k-points): 56 s on 16 vCPUs (Intel Xeon).", "r²SCAN single point with independent-particle optics (60 atoms, 24 k-points, 1 k-point for the optics, 102 empty bands): 61 s on 16 vCPUs (Intel Xeon).", "Together these used 57 vCPU-minutes."]}}